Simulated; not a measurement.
{"film": "amorphous Ga–Zn oxide (Ga:Zn = 1:2)", "defect": "two H in an oxygen vacancy", "method": "Plane-wave PAW DFT in VASP 6.6.1, with the potentials In_d, Ga_d_GW, Zn, O and H, at 450 eV, in a periodic amorphous cell of about 72 metal atoms, made self-consistent at the one k-point (¼, ¼, ¼). Each run begins with a rough one in PBEsol, which in a charged cell gives a BRMIX warning, as it starts from neutral atoms. Every run is a single point at a structure that r²SCAN relaxed in our DFT code, in a cell that a learned potential had quenched. A defect's structure is a minimum from a search about one site. It needn't be the lowest there, nor its charge the stable one. The cell has one defect for about 100 O, and a uniform background cancels any charge. Its O are matched to the perfect film's by the least movement, which also names any vacant site, and a distance from the defect is from the nearest of that site and its H. r²SCAN and LAK are meta-GGAs, and HSE06 is a screened hybrid. A quadrupole coupling, as NMR sees it, is C_Q = eQV_zz/h, where V_zz is the largest principal value in size of the electric field gradient at the nucleus, with the atoms at rest and no spin. η is that tensor's asymmetry, from 0 to 1, and near 1 the sign of C_Q means little. Q is 2.85783 for ²H, −25.58 for ¹⁷O, 772 for ¹¹⁵In, 107 for ⁷¹Ga and 122 for ⁶⁷Zn, in mb (Pyykkö, Mol. Phys. 116, 1328, 2018), the last good to 8%. The cores are frozen, so their polarisation is left out. The atoms described are any H, any hydroxyl's O, the nearest metal to any H on metal and, where electrons are trapped, the nearby metal or pair of metals whose spheres gain most s electrons in r²SCAN. Beside an H, those must also match the metals that hold the electrons in our DFT code. If that leaves no O or no metal, the most changed one is added, which is that within 4 Å whose 1s level the defect moves most, up or down. In, Ga and Zn count as bonded to O within 2.65, 2.35 and 2.5 Å, and to H within 2.45, 2.2 and 2.25, and H to O within 1.3.", "film's_making": "The film is modelled by 7 cubic, periodic and stoichiometric cells of 156 atoms, with no surface and no hydrogen of their own. A learned potential cooled each from a melt, at 30 K/ps from 1,900 to 700 K, at no pressure. Most compositions were cooled more slowly, but those like this one then tend to crystallise. 1 more of this film's cells was dropped for beginning to crystallise. r²SCAN relaxed the cells to zero pressure, though a cube keeps a shear stress of about 1 GPa, and aged them: it put a vacancy (neutral, and +2) or a proton at each O, or a hydride beside each metal atom, relaxed, undid that and relaxed again, and kept any form that was over 0.04 eV lower with no O–O or metal–metal bond. A wider search can still find lower ones. A sputtered or ALD film isn't made so, and its structure may differ.", "known_errors": "Against PySCF's r²SCAN with all electrons in 11 small molecules, the gradients at In, Ga and Zn were on average 10 to 12% too small with the usual potentials, and 2 to 4% with semicore ones, which free the next s and p shells. With either they were about 4% too small at O, and 3% too large at H. In four cells of amorphous InGaZnO₄, semicore potentials raised In's by 10%, Ga's by 9% and Zn's by 4%. No value here is corrected for that. In five defects' cells with the usual potentials, a cutoff of 600 eV or four k-points moved an element's in r²SCAN by under 1% on average. No larger cell was tried, and no second code has repeated a film.", "lab_check": "Against seven measured couplings of Zn, Ga and O in crystalline oxides and hydroxides, r²SCAN's median miss was 20%, which misses our bar of 15%, LAK's 20% and HSE06's 18%. r²SCAN's were 20 to 26% too small at three Ga, 43% at the one Zn, and up to 17% too large at three O. With semicore potentials, which we tried afterwards, its median miss was 18%. We found none at In or H, or in a film.", "series": "Quadrupole couplings: pairs of H in oxygen vacancies in amorphous Ga–Zn oxide (Ga:Zn = 1:2)", "cell": {"name": "cell 5, site 116", "atoms_with_no_defect": "Ga24 Zn48 O84", "side_Å": 12.67, "film's_density_g/cm³": 5.14}, "charge": "0", "hydrogen_is": "two H on metals", "metals_about_the_vacant_site_in_the_perfect_film": "Ga2Zn", "atoms_within_4_Å_of_the_defect_or_described_below,_by_their_numbers_in_this_cell,_xyz_in_Å": "the vacant site: -0.45 0.39 -0.94; H 155: 0.00 0.00 0.00; H 156: -0.53 1.19 -1.70; Ga 1: -0.90 0.75 -3.15; Ga 13: -1.03 0.24 1.23; Zn 46: 1.20 0.79 -1.04; O 148: 0.20 3.33 -1.16; O 122: 1.89 1.78 -2.75; O 76: -0.04 -0.02 2.75; O 142: 0.19 -0.74 -3.55; O 132: -2.65 0.26 -3.24; O 96: -2.06 -1.48 1.27; O 139: -0.51 2.33 1.58; O 116: 0.61 -2.71 0.74; O 114: 2.16 1.93 0.46; O 103: -0.64 1.86 -4.61; Zn 52: -1.23 -2.73 0.06; O 151: 2.63 -0.49 -1.45; O 130: -2.71 0.99 1.30; Zn 47: 0.69 -1.85 2.48; Ga 20: 0.75 3.18 0.60; Ga 3: -1.26 4.47 -1.33; Ga 6: 1.71 3.62 -2.45; O 84: -1.97 -2.54 -1.81; Zn 35: -3.37 -1.28 -2.27; Zn 33: -0.45 -2.58 -3.00; Zn 68: 1.30 2.17 -4.71; O 90: -2.19 4.38 -2.88; Zn 48: 2.16 -1.06 -3.28; Zn 56: 3.00 1.03 2.11; Zn 59: -1.15 3.87 -4.40; Zn 58: 0.27 1.87 3.39; O 87: -4.20 -0.72 -0.65; O 124: 0.68 4.30 -3.88; Zn 62: -2.36 3.03 1.37", "nuclei": [{"nucleus": "²H of atom 155", "is": "an H on metal", "neighbours_(and_how_many_O_each_metal_has)": "Ga at 1.63 Å (4 O), Zn at 1.77 Å (3 O); nearest O at 2.75 and 2.84 Å; H at 2.15 Å", "C_Q_MHz": {"r²SCAN": 0.084, "LAK": 0.087, "HSE06": 0.087}, "η": {"r²SCAN": 0.14, "LAK": 0.14, "HSE06": 0.14}}, {"nucleus": "²H of atom 156", "is": "an H on metal", "neighbours_(and_how_many_O_each_metal_has)": "Ga at 1.55 Å (3 O), Zn at 1.89 Å (3 O); nearest O at 2.32 and 2.70 Å; H at 2.15 Å", "C_Q_MHz": {"r²SCAN": 0.08, "LAK": 0.084, "HSE06": 0.081}, "η": {"r²SCAN": 0.28, "LAK": 0.27, "HSE06": 0.3}}, {"nucleus": "¹⁷O of atom 124", "is": "the most changed O within 4 Å", "neighbours_(and_how_many_O_each_metal_has)": "Ga at 1.89 Å (5 O), Ga at 1.93 Å (5 O), Zn at 1.95 Å (4 O), Zn at 2.38 Å (4 O)", "from_the_defect_Å": 3.98, "in_the_perfect_film": "Ga at 1.87 Å (5 O), Ga at 1.89 Å (5 O), Zn at 1.90 Å (4 O)", "moved_from_there_Å": 0.33, "in_the_perfect_film_in_r²SCAN": {"C_Q_MHz": 4.56, "η": 0.28}, "C_Q_MHz": {"r²SCAN": 3.75, "LAK": 3.55, "HSE06": 3.88}, "η": {"r²SCAN": 0.45, "LAK": 0.48, "HSE06": 0.42}}, {"nucleus": "⁷¹Ga of atom 13", "is": "the nearest metal to an H on metal", "neighbours": "O at 1.83, 1.84, 2.00 and 2.18 Å; H at 1.63 Å; nearest metal Ga at 2.93 Å", "from_the_defect_Å": 1.63, "in_the_perfect_film": "O at 1.84, 1.88, 1.90, 2.00 and 2.14 Å; nearest metal Zn at 2.73 Å", "moved_from_there_Å": 0.46, "in_the_perfect_film_in_r²SCAN": {"C_Q_MHz": -23.5, "η": 0.36}, "C_Q_MHz": {"r²SCAN": 20.1, "LAK": 20.4, "HSE06": 20.6}, "η": {"r²SCAN": 0.82, "LAK": 0.8, "HSE06": 0.84}}, {"nucleus": "⁷¹Ga of atom 1", "is": "the nearest metal to an H on metal", "neighbours": "O at 1.82, 1.85 and 1.89 Å; H at 1.55 Å; nearest metal Zn at 2.97 Å", "from_the_defect_Å": 1.55, "in_the_perfect_film": "O at 1.86, 1.86, 1.91 and 1.92 Å; nearest metal Zn at 3.03 Å", "moved_from_there_Å": 0.43, "in_the_perfect_film_in_r²SCAN": {"C_Q_MHz": 22.7, "η": 0.71}, "C_Q_MHz": {"r²SCAN": -18.4, "LAK": -18.1, "HSE06": -18.6}, "η": {"r²SCAN": 0.66, "LAK": 0.67, "HSE06": 0.68}}], "other_atoms_within_4_Å": {"columns": "the atom (and its neighbours), its distance from the defect in Å, C_Q in MHz in the perfect film in r²SCAN, the same here in r²SCAN, LAK and HSE06, and η here in r²SCAN", "rows": ["Zn 46 (3 O and 2 H, was 4 O) 1.70 24.3 11.9 12.3 12.3 0.58", "O 148 (Ga3) 2.32 4.54 5.18 4.95 5.27 0.26", "O 122 (GaZn3, was GaZn2) 2.70 3.56 2.04 1.97 2.11 0.74", "O 76 (GaZn3) 2.75 2.40 3.14 2.99 3.26 0.82", "O 142 (GaZn3) 2.77 -1.84 -2.49 -2.35 -2.59 0.32", "O 132 (Ga2Zn) 2.78 4.86 4.94 4.57 5.15 0.63", "O 96 (Ga2Zn2) 2.84 3.02 2.42 2.30 2.50 0.48", "O 139 (Ga2Zn2) 2.86 1.80 -2.02 -1.89 -2.16 0.73", "O 116 (GaZn2) 2.87 5.02 5.48 5.06 5.65 0.55", "O 114 (Ga2Zn2) 2.93 2.46 -1.48 -1.38 -1.56 0.66", "O 103 (GaZn3) 2.98 3.02 2.60 2.48 2.72 0.29", "Zn 52 (4 O) 3.00 18.0 16.7 16.9 17.0 0.62", "O 151 (GaZn3) 3.04 2.35 -3.04 -2.83 -3.18 0.79", "O 130 (Ga2Zn2) 3.17 1.99 1.97 1.75 2.12 0.77", "Zn 47 (4 O) 3.17 17.2 -16.8 -17.1 -17.5 0.06", "Ga 20 (4 O) 3.30 -7.1 10.5 10.5 11.0 0.05", "Ga 3 (4 O) 3.38 13.4 15.8 15.8 16.6 0.28", "Ga 6 (5 O) 3.39 13.0 -16.9 -17.0 -17.6 0.38", "O 84 (GaZn3) 3.41 1.82 2.00 1.91 2.05 0.70", "Zn 35 (4 O) 3.61 29.6 26.8 27.4 27.2 0.11", "Zn 33 (4 O) 3.61 14.1 -15.5 -15.6 -16.0 0.65", "Zn 68 (4 O, was 3 O) 3.66 48.3 30.9 31.5 31.5 0.95", "O 90 (GaZn2) 3.79 4.12 4.36 3.98 4.53 0.31", "Zn 48 (4 O) 3.79 33.1 32.1 32.8 32.5 0.61", "Zn 56 (4 O) 3.81 18.6 19.3 19.6 19.6 0.17", "Zn 59 (4 O) 3.85 26.4 28.8 29.3 29.4 0.47", "Zn 58 (5 O) 3.88 -15.3 19.2 19.4 19.2 0.93", "O 87 (GaZn3) 3.92 -2.29 -2.36 -2.20 -2.48 0.88", "Zn 62 (4 O) 4.00 33.6 30.9 31.5 31.6 0.54"]}, "run_times": ["r²SCAN ground state, with core levels and field gradients, in VASP, 2 runs (156 to 157 atoms): 471 to 606 s each on 16 vCPUs (AMD EPYC).", "LAK ground state, with core levels and field gradients, in VASP (157 atoms): 396 s on 16 vCPUs (Intel Xeon).", "HSE06 ground state, with core levels and field gradients, in VASP (157 atoms): 3,000 s on 16 vCPUs (AMD EPYC)."]}